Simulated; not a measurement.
{"step": "SiH3CH3* → CH3* + SiH3*", "covered_by": "Me-amd*, 5 in the cell, or 3.2 a nm²", "abbreviations": {"Me-amd": "N,N'-dimethylacetamidinate, C4H9N2"}, "face": "CoSi(100)", "about": "Part of a network of reactions for the thermal atomic layer deposition of CoSi on itself. The slab was cut from the crystal at rev-vdW-DF2's lattice (a = 4.419 Å), and is 7.5 Å thick, with its lowest 50% of atoms held and Co and Si outermost. In rev-vdW-DF2 it had the lowest surface energy, by only 1 to 3%, of 29 endings of 6 low-index faces that aren't polar, each in its smallest cell, at chemical potentials midway between those of the film's equilibria with its two neighbouring solids. In rev-vdW-DF2's tests of this slab with Cl, CO and an adatom, a finer k-mesh than the energies' moved an energy of adsorption by up to 0.008 eV (0.5%), a wider cell (where the site was the same) by 0.005 eV (0.3%), and more held layers by 0.01 eV (0.7%), where the percentages are of those energies' mean size. The clean slab has no moment in rev-vdW-DF2, but r²SCAN+rVV10 has a magnetic state that is 20 meV an atom lower, which isn't used.", "method": "Plane-wave PAW DFT in our DFT code. rev-vdW-DF2 made the structures and vibrations, from starts that learned potentials proposed, and r²SCAN+rVV10, optB88-vdW and RPBE are single points on those structures. optB88-vdW is close kin to rev-vdW-DF2, so their agreement shows little. RPBE has no dispersion, so it binds large fragments too weakly, to the slab and to each other. A star marks what is adsorbed. Energies are electronic, with no zero-point energy unless they say so. PET-MAD ran with D3 dispersion. The slab is Co64Si64, with its lowest 64 atoms held, in a cell of 1.56 nm² by 25 Å, with a dipole correction. Its k-mesh is 2×2 shifted for structures and 2×2 shifted for energies, which are extrapolated from a Gaussian smearing of 0.2 eV. Each energy had a search for lower electronic states. rev-vdW-DF2's also tested for a magnet, and the other methods have spin only where it found one. In a bond or a structure the slab's atoms are marked (s) and the layer's (l), and z is from the slab's highest atom under the layer alone. Atoms count as bonded within 1.22 times the sum of their covalent radii plus 0.1 Å, and hollows of different stacking aren't told apart. Wavenumbers are with the slab held still, so by the reduced mass the stretch of a bond to one of its atoms is too low, by up to about half where that atom is much the lighter. The layer is held still too, so the stretch of a heavy atom's bond to one of its light atoms can be several times too low. The layer's copies are spectators, and whatever the equation names is added to them. Every structure has that same count, which stay whole on the slab but are arranged anew, and its energy is taken against the layer alone, as its own search arranged it, which needn't be the lowest way. What is added can squeeze the spectators into the rest of a small cell, which can cost more than on a wide face at this coverage. Only a metal atom that is added, bare or in a complex, may bond to spectators, and not if one of its ligands is their like. Any other bond to one counts as another species, and so as another step. Whether such a layer would form, or last at a process's temperature, isn't tested here. Each reactant and product is at its lowest found, in a cell of its own with the whole layer. But SiH3CH3* was sought by landing the free molecule, so a lower form may lie behind a barrier. A path may pass through such a form, and the values still count from the given one.", "the_layer_alone_in_rev-vdW-DF2": {"copies_by_their_bonds": {"N to 1 Co; N to 1 Si": 5}}, "search": "The learned potential PET-MAD began 18 scans and 40 guesses with the bonds half made, tried tops in 112 further arrangements of the spectators, and refined the lowest. DFT tried 3 of its lowest paths, and a lower one may exist. Moves between sites, of the spectators too, are taken to be faster than the step.", "known_errors": ["Against 15 barriers of small molecules on Ru, Rh, Ir and NiAl, derived from measurements (three are those of functionals that match molecular beams, one of them RPBE), the mean absolute error was 0.41 eV (46% of the mean size) in rev-vdW-DF2, 0.50 (55%) in r²SCAN+rVV10, 0.35 (39%) in optB88-vdW and 0.16 (18%) in RPBE. On average rev-vdW-DF2 put the 7 from the gas 0.56 eV (77%) too low, the 5 splittings on the surface 0.29 eV (31%) too low and the 3 recombinations 0.28 eV (22%) too high. In rev-vdW-DF2, 29 differences between them of over 0.2 eV (0.87 on average) were 58% off, and 86% had the right sign. So rev-vdW-DF2 missed our pass mark (0.2 eV and 25%, with differences under 50% off and 85% right in sign). RPBE met it. Trends between faces are barely tested. No measured case had a halogen, a precursor or a large ligand, or was on Mo or a silicide.", "That check is of clean faces. Among spectators only two values were checked, water's binding among O on Ru and CO's barrier to burning among O on Rh (with 0.44 of a layer, against the measured 0.5), and the mean absolute error was 0.18 eV (20% of the mean size) in rev-vdW-DF2, 0.33 (37%) in r²SCAN+rVV10, 0.18 (21%) in optB88-vdW and 0.27 (30%) in RPBE. These are too few for a pass.", "A lower arrangement may exist. A fragment that is no step's reactant has seldom had such a start.", "Of 161 random states and tops on covered faces, a search twice as long from another seed found one lower by over 0.1 eV for 29 (18%), by 1.12 eV at most, and only a higher one for 25. It found one for 1 of the 2 that had none.", "In 14 random cases with no spin in the narrower cells, VASP's r²SCAN+rVV10 gave the saddles' heights over their two ends within 0.008 eV of this program's on average (1.0% of their mean size), and 0.04 eV at worst."], "outcome": "The top is a saddle that was converged on DFT's forces, with a negative curvature along its mode. DFT relaxations from its two sides gave the structures before and after it. Those could stop at 0.05 eV/Å, so either may be a shelf and no true minimum.", "top_above_the_reactants_eV": {"covered": {"rev-vdW-DF2": 1.34, "r²SCAN+rVV10": 1.39, "optB88-vdW": 1.42, "RPBE": 1.64, "range": "0.30 eV, 21% of their mean size (0.08 eV without RPBE)"}, "clean": {"rev-vdW-DF2": 0.88, "r²SCAN+rVV10": 1.0, "optB88-vdW": 0.85, "RPBE": 1.07}}, "top_above_the_free_molecule_eV": {"covered": {"rev-vdW-DF2": 0.78, "r²SCAN+rVV10": 0.6, "optB88-vdW": 0.87, "RPBE": 2.45, "range": "1.85 eV, 157% of their mean size (0.27 eV without RPBE)", "signs": "agree"}, "clean": {"rev-vdW-DF2": -0.34, "r²SCAN+rVV10": -0.47, "optB88-vdW": -0.26, "RPBE": 0.55}}, "top_above_the_products_eV": {"covered": {"rev-vdW-DF2": 1.42, "r²SCAN+rVV10": 1.53, "optB88-vdW": 1.53, "RPBE": 1.42, "range": "0.11 eV, 7% of their mean size (0.11 eV without RPBE)"}, "clean": {"rev-vdW-DF2": 0.95, "r²SCAN+rVV10": 1.16, "optB88-vdW": 0.83, "RPBE": 0.94}}, "reaction_energy_eV": {"covered": {"r²SCAN+rVV10": -0.14, "optB88-vdW": -0.11, "RPBE": 0.22, "signs": "differ, but only by RPBE's"}, "clean": {"rev-vdW-DF2": -0.07, "r²SCAN+rVV10": -0.16, "optB88-vdW": 0.02, "RPBE": 0.13}}, "rise_of_the_top_from_the_clean_face_eV": {"rev-vdW-DF2": 1.12, "r²SCAN+rVV10": 1.07, "optB88-vdW": 1.13, "RPBE": 1.9, "range": "0.83 eV, 64% of their mean size (0.06 eV without RPBE)", "signs": "agree"}, "entrance": "PET-MAD pressed the molecule through the layer onto the slab and lifted it off in several ways, and DFT relaxed only the highest point of the lowest one or two, with the height of its centre held and springs that keep its bonds from stretching far, which can raise it. A point whose layer then moved by over 0.8 Å is passed over, so the easiest way in may be lower. It lay 5.5 Å from the slab, and at -0.31 eV against the free molecule in rev-vdW-DF2. So no clear barrier over the gas was seen, but the potential may hide one further in. The layer moved by up to 0.7 Å in that relaxation, so a point further in may lie higher.", "rates": {"about": "By transition-state theory, at kT/h over the highest in free energy of the top and the two sides, with no tunnelling, diffusion or count of equivalent paths. Where two fragments meet, a constant is per site, and is to be multiplied by both coverages. The adsorbate's atoms vibrate harmonically on a rigid slab, with imaginary modes and those under 50 cm⁻¹ raised to that, which understates the entropy of what is loosely bound. They leave out the layer's own vibrations and the entropy of its arrangements.", "°C": [200, 300, 400], "forward": {"rev-vdW-DF2_zero_point_change_to_the_top_eV": -0.08, "rev-vdW-DF2_prefactor_over_the_top_at_300_°C_per_s": "3.0e+12", "log10_rate_constant_per_s": {"rev-vdW-DF2": [-1.0, 1.4, 3.1], "r²SCAN+rVV10": [-1.6, 0.9, 2.7], "optB88-vdW": [-1.8, 0.7, 2.5], "RPBE": [-4.1, -1.2, 0.9], "range": [3.1, 2.6, 2.2], "range_without_RPBE": [0.8, 0.7, 0.6]}}, "backward": {"rev-vdW-DF2_zero_point_change_to_the_top_eV": -0.07, "rev-vdW-DF2_prefactor_over_the_top_at_300_°C_per_s": "1.4e+13", "log10_rate_constant_per_s": {"rev-vdW-DF2": [-1.3, 1.3, 3.1], "r²SCAN+rVV10": [-2.5, 0.3, 2.3], "optB88-vdW": [-2.5, 0.3, 2.3], "RPBE": [-1.3, 1.3, 3.1], "range": [1.2, 1.0, 0.8], "range_without_RPBE": [1.2, 1.0, 0.8]}}, "from_the_gas": {"about": "Of an ideal gas that is trapped at every collision, and then either leaves or takes this step, on 15 sites a nm². It assumes a free way to where the path begins, which may be a ready hole in the layer, so the real chance may be orders of magnitude lower.", "collisions_per_site_and_s_at_10_Pa": [12000.0, 11000.0, 10000.0], "log10_chance_per_collision_if_the_way_in_is_free": {"rev-vdW-DF2": [-12.7, -11.2, -10.1], "r²SCAN+rVV10": [-10.8, -9.6, -8.7], "optB88-vdW": [-13.7, -12.0, -10.8], "RPBE": [-30.5, -25.9, -22.6], "range": [19.7, 16.3, 13.9], "range_without_RPBE": [2.9, 2.4, 2.1]}}}, "in_rev-vdW-DF2": {"apart": {"SiH3CH3*": "Si to 1 Co and 1 Si; H to 1 Co", "CH3*": "C to 1 Co and 1 Si; H to 1 Co", "SiH3*": "Si to 1 Co"}, "along_the_path": {"before": {"eV_against_the_top_on_the_structures_mesh": -1.3, "parting_C1–Si5_Å": 1.92, "bonded": "Si to 1 Co; H to 1 Co"}, "top": {"eV_against_the_top_on_the_structures_mesh": 0.0, "parting_C1–Si5_Å": 2.46, "bonded": "C to 1 Si; Si to 1 Co and 1 Si; H to 1 Co"}, "after": {"eV_against_the_top_on_the_structures_mesh": -0.98, "parting_C1–Si5_Å": 4.28, "bonded": "C to 1 Si; Si to 1 Co and 1 Si; H to 1 Co"}}, "at_the_top": {"bonds_to_the_slab_Å": {"C1–Si(s)": [2.06], "Si5–Co(s)": [2.09], "Si5–Si(s)": [2.77], "H7–Co(s)": [1.5]}, "own_bonds_Å": {"C1–H2": 1.1, "C1–H3": 1.1, "C1–H4": 1.11, "Si5–H6": 1.51, "Si5–H8": 1.49}, "bader_charge_e": -0.3, "bader_charges_e": {"C1": -0.66, "H2": 0.04, "H3": 0.01, "H4": -0.03, "Si5": 1.85, "H6": -0.67, "H7": -0.2, "H8": -0.65}, "work_function_eV": {"the_layer_alone": 2.56, "with_it": 2.56}, "wavenumbers_cm-1": "169i 149 159 207 267 331 362 397 417 487 620 654 686 742 981 1195 1352 1405 1893 2044 2165 2816 2952 3027", "to_the_nearest_spectators_Å": ["H8–H(l) 1.92", "H2–H(l) 2.26", "H2–H(l) 2.61"], "structure_Å": "C1 0.00 0.00 2.04; H2 -1.07 -0.24 1.93; H3 0.12 1.03 2.40; H4 0.33 -0.65 2.88; Si5 2.12 -1.23 1.83; H6 2.58 -0.53 3.09; H7 3.73 -0.41 0.90; H8 1.66 -2.53 2.39; Si(s) 0.49 0.11 0.04; Co(s) 2.76 -0.90 -0.14; H(l) 0.23 -3.08 3.55; H(l) -2.87 1.12 1.92; H(l) -2.66 -1.68 3.41"}}, "notes": ["Some of the clean face's values are from a cell of another width.", "On the clean face, the C–Si distance is already 2.66 Å in the minimum before the saddle, which is past what counts as a bond.", "In RPBE the reactant lies above the free molecule at this structure, so barriers and rates from that state mean little there."], "doubts": ["Some of these results are doubtful; see the notes after them."], "notes_on_the_results": {"doubts": ["On PET-MAD 6 of 56 starts of SiH3CH3* broke up, so it may split where it reaches the slab, as most of those starts put it in a ready hole in the layer. Its state is only the lowest that stayed whole.", "On PET-MAD 10 of 40 starts of SiH3CH3* on the clean face broke up, so it may split as it lands. Its state is only the lowest that stayed whole."]}, "run_times": ["a search for a fragment's layers with the learned potential PET-MAD (248 atoms): 10,028 s on 16 vCPUs (AMD EPYC).", "anneals by molecular dynamics, and relaxations with a learned potential, and not DFT (203 atoms): 44 s on one shared H100.", "relaxations with a learned potential, and not DFT (203 atoms): 2 s on one shared H100.", "rev-vdW-DF2 relaxation of a slab in our DFT code, 4 runs (203 atoms): 464 to 829 s each on 16 vCPUs (AMD EPYC).", "rev-vdW-DF2 single point on a slab in our DFT code, with a search for lower electronic states, 4 runs (203 to 211 atoms): 195 to 2,764 s each on 16 vCPUs (AMD EPYC, Intel Xeon).", "a search for a fragment's poses with the learned potential PET-MAD (136 atoms): 539 s on 16 vCPUs (Intel Xeon).", "a search for a step's saddles with the learned potential PET-MAD, 2 runs (136 to 211 atoms): 3,125 to 5,826 s each on 16 vCPUs (AMD EPYC, Intel Xeon).", "a search for a fragment's poses among spectators with the learned potential PET-MAD (211 atoms): 2,642 s on 16 vCPUs (AMD EPYC).", "rev-vdW-DF2 search for a saddle and its ends in our DFT code, with the learned potential PET-MAD choosing the steps (211 atoms): 2,246 s on 16 vCPUs (AMD EPYC).", "r²SCAN+rVV10 single point on a slab in our DFT code, with a search for lower electronic states, 2 runs (203 to 211 atoms): 313 to 494 s each on 16 vCPUs (AMD EPYC, Intel Xeon).", "optB88-vdW single point on a slab in our DFT code, with a search for lower electronic states, 2 runs (203 to 211 atoms): 55 to 90 s each on 16 vCPUs (AMD EPYC, Intel Xeon).", "RPBE single point on a slab in our DFT code, with a search for lower electronic states, 2 runs (203 to 211 atoms): 40 to 147 s each on 16 vCPUs (AMD EPYC, Intel Xeon).", "rev-vdW-DF2 force constants of an adsorbate by finite differences in our DFT code, 2 runs (211 atoms): 673 to 868 s each on 16 vCPUs (AMD EPYC)."]}